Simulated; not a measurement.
{"formula": "CuGaOS", "space_group": "P2_1/c", "property": "point defect", "of": {"defect": "O vacancy"}, "method": {"name": "r²SCAN supercell at one k-point, searched from several starting structures in PBEsol, corrected for its size, and set against HSE06's band edges", "program": "VASP 6.6.1, with our DFT code for the band edges and the permittivity, and pydefect 0.10.1 for the correction", "known_error": "Seven anion vacancies' levels were 0.6 eV from measured ones on average; formation energies were 0.5 eV off for Schottky and Frenkel pairs, nearly all in halides, and a like calculation of neutral oxygen vacancies was 0.8 eV off."}, "notes": ["The remaining notes are on the crystal's structure and ground state.", "r²SCAN puts Cu's and Ag's filled d levels too high, so such a compound's gap is typically 0.6 to 1.1 eV too narrow, and can close."], "caution": "Some of these results are doubtful; see the notes after them.", "values": {"host_band_gap_eV": 1.34, "stable_charges": [0, -1], "transition_levels": [{"charges": "0/-1", "above_valence_band_eV": 1.22, "below_conduction_band_eV": 0.12}], "formation_energy_with_fermi_level_at_valence_band_top_eV": {"0": 2.0, "-1": 3.22, "-2": 4.8}, "formation_energy_with_fermi_level_in_mid_gap_eV": 2.0, "growth_for_these_energies": {"favours_the_defect": "most", "chemical_potentials_from_elements_at_0_K_eV": {"O": -2.47}, "in_equilibrium_with": ["the phases into which the crystal would decompose, in its place", "elemental Cu", "solid Cu₃S₂ (structure by analogy)", "solid Ga₂O₃ from the Materials Project", "solid CuGaS₂ from the Materials Project"]}, "unpaired_electrons": {"0": 0, "-1": 1}}, "structure": {"cell": {"a": 8.685, "b": 5.255, "c": 5.884, "beta": 86.36}, "sites": [["Cu", "4e", 0.0231, 0.2452, 0.4938], ["Ga", "4e", 0.3911, 0.0846, 0.6725], ["O", "4e", 0.468, 0.1907, 0.3785], ["S", "4e", 0.1461, 0.5139, 0.2384]], "relaxed_in": "r²SCAN", "starting_structure": "a calculated one from the Open Quantum Materials Database"}, "ground_state": {"method": "r²SCAN", "program": "our DFT code", "energy_above_hull_meV_per_atom": 90, "magnetic_order": "none"}, "notes_on_the_results": {"notes": ["Charges from +2 to −2 were calculated, in a supercell of 64 atoms whose images lie 10.5 Å apart. There, at one mean-value k-point, away from Γ, VASP relaxed twelve defect structures with PBEsol, and then, with r²SCAN, the best at each charge that the defect held. A relaxation stops, often at its first step in the second functional, once it is predicted to gain under 4 meV more in the first or 8 meV in the second, and that gain is counted. One that runs out of steps may have up to 50 meV left. The size correction (after Kumagai and Oba) uses a static permittivity of 8.4 to 11.0 by axis, from our DFT code's perturbation theory with r²SCAN. That functional gives this crystal a direct gap of only 0.44 eV, so the permittivity is a rough one, from a coarse k-mesh that avoids the points of high symmetry.", "Aligned by the mean electrostatic potential, HSE06's valence-band top lies 0.66 eV below r²SCAN's, and its conduction-band bottom 0.23 eV above r²SCAN's, whose gap is 0.45 eV with the supercell's settings. Unless it is said below, a deep level stays put while those edges move, so its depth changes by that edge's shift.", "At a charge of 0, its 3 nearest Ga (at first 1.85 to 1.91 Å away) move by 0.1 to 0.4 Å inwards. At a charge of −1, with one unpaired electron and 40% of the atoms' spin on two Ga, its 3 nearest Ga (at first 1.85 to 1.91 Å away) move by 0.2 to 0.5 Å inwards.", "These energies put the crystal 90 meV per atom above its competing phases of other formulas, so it is taken as level with them, which narrows the chemical potentials' range or fixes them.", "O₂ is taken as no richer than at 1000 K and 1 bar, and all else is at 0 K. No growth is in equilibrium with so unstable a crystal. Its own atoms' chemical potentials are on average 0.09 eV higher than those that are used, and one element's may be many times that, which would shift the formation energies, but not the levels.", "At a charge of −2, where it isn't stable, the last carriers may be the band's own, which only so small a cell holds near the defect. The level (0/−1) lies inside r²SCAN's own conduction band, and would leave the gap if it moved with that edge to HSE06's."]}, "run_times": {"this_property": ["Our DFT code, r²SCAN single point (16 atoms, 36 k-points): 6 s on 4 vCPUs (AMD EPYC 9R45).", "Our DFT code, HSE06 single point (16 atoms, 75 k-points): 1.7 min on 16 vCPUs (Intel Xeon).", "Our DFT code, r²SCAN single point with band energies (16 atoms, 80 k-points, bands at 4 k-points): 20 s on 4 vCPUs (Intel Xeon).", "Our DFT code, r²SCAN DFPT permittivity and Born charges with their ground state (16 atoms, 32 k-points): 90 s on 16 vCPUs (AMD EPYC).", "Our DFT code, r²SCAN DFPT Γ-point phonons with their ground state (16 atoms, 32 k-points): 19 min on 16 vCPUs (Intel Xeon).", "pydefect, finite-size charge corrections, 11 runs: 2 to 5 s each on 4 vCPUs, summing to 30 s.", "Its runs, timed or not, include those on the perfect crystal, and any on an element, but not those behind its hull of competing phases."]}}